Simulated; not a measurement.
{"formula": "V2Se3", "space_group": "P2_1/m", "property": "effective masses", "method": {"name": "HSE06 without spin–orbit coupling or phonons, as the bare bands' conductivity masses, averaged over each edge's carriers at 300 K", "program": "dft"}, "notes": ["HSE06 can open a false gap in a magnetic chalcogenide, pnictide or intermetallic compound of V, Cr, Fe, Co or Ni that is really a metal, or make a real gap far too wide: in one of our tests three times the measured one.", "Coordinates of k are in the reciprocal axes of the conventional cell.", "The remaining notes are on the crystal's structure and ground state.", "r²SCAN can give a metal moments that are too large, or that the real one lacks, and can choose the wrong order.", "r²SCAN's large moments on V made several metals' volumes over 5% too large in our tests."], "caution": "Some of these results are doubtful; see the notes after them.", "values": {"electron_mass_mₑ": 1.4, "electron_mass_in_the_lightest_direction_mₑ": 0.99, "electron_mass_in_the_heaviest_direction_mₑ": 1.9, "electron_density_of_states_mass_mₑ": 0.83, "effective_density_of_conduction_states_at_300_K_per_cm3": 1.9e+19, "hole_mass_mₑ": 0.87, "hole_mass_in_the_lightest_direction_mₑ": 0.78, "hole_mass_in_the_heaviest_direction_mₑ": 0.98, "hole_density_of_states_mass_mₑ": 1.3, "effective_density_of_valence_states_at_300_K_per_cm3": 3.8e+19}, "structure": {"cell": {"a": 6.329, "b": 3.648, "c": 8.92, "beta": 103.43}, "sites": [["V", "2e", 0.1126, 0.25, 0.143], ["V", "2e", 0.2931, 0.25, 0.5048], ["Se", "2e", 0.5211, 0.25, 0.3183], ["Se", "2e", 0.7433, 0.25, -0.002], ["Se", "2e", 0.9645, 0.25, 0.6541]], "relaxed_in": "r²SCAN", "starting_structure": "a calculated one from the Open Quantum Materials Database"}, "ground_state": {"method": "r²SCAN", "program": "dft", "energy_above_hull_meV_per_atom": 12, "magnetic_order": "ferrimagnetic", "kind_of_order_is_decided_in_this_method": false}, "notes_on_the_results": {"notes": ["Electrons at 300 K, from the DFT code's levels in HSE06, without spin–orbit coupling, which isn't set up here for magnets. The sums are on a k-mesh of 1,536 points, calculated only where there are carriers. HSE06's levels were found at 925 distinct points, and give a gap of 0.84 eV. The electrons lie in one valley at the zone-boundary point k = (0, 0, 0.5). Another minimum is 0.12 eV further from the gap, in two valleys near k = (0.33, 0, −0.29).", "Over all their valleys, the conductivity mass is 0.99 mₑ at 12° from the normal to the bc plane, 1.61 at 12° from c and 1.92 along b, with a harmonic mean of 1.40. The density-of-states mass is 0.83 mₑ, and so the complexity factor is 0.5, which is that mass over the conductivity mass's harmonic mean in all three directions, both unrounded, to the power 3/2. Among the calculated states within 0.1 eV of the edge and the valleys within 0.2 eV, the next band of its spin lies at least 0.17 eV higher at the same wavevector. At the centre of the edge's valley, the two are 0.34 eV apart.", "HSE06 can misplace one valley against another by 0.1 eV. The assured values, the least that such an error leaves, are 0.82 mₑ for the density-of-states mass and 0.4 for the complexity factor, with no valley beyond 0.2 eV moved towards the edge. Within such an error, in any valley, the conductivity mass is about 1.26 to 1.69 mₑ as the harmonic mean, 0.99 to 1.23 in the lightest direction and 1.49 to 2.39 in the heaviest.", "The electrons' edge is of the spin of the negative moments. The density-of-states mass is that of one band with both spins which would hold as many carriers. The masses are averaged over any magnetic domains, with the moments held in their order, which a real crystal may have lost at 300 K.", "Holes at 300 K, from the DFT code's levels in HSE06, without spin–orbit coupling, which isn't set up here for magnets. The sums are on a k-mesh of 6,144 points, calculated only where there are carriers. HSE06's levels were found at 945 distinct points, and give a gap of 0.84 eV. Of the holes, 79% lie in one valley at the zone-boundary point k = (0.5, 0, 0) and 21% in one valley at Γ, at the same level.", "Over all their valleys, the conductivity mass is 0.78 mₑ at 6° from c, 0.86 along b and 0.98 at 6° from the normal to the bc plane, with a harmonic mean of 0.87. The density-of-states mass is 1.32 mₑ, and so the complexity factor is 1.9, which is that mass over the conductivity mass's harmonic mean in all three directions, both unrounded, to the power 3/2. Among the calculated states within 0.1 eV of the edge and the valleys within 0.2 eV, the next band of its spin lies at least 0.33 eV lower at the same wavevector. At the centre of the edge's valley, the two are 0.55 eV apart.", "HSE06 can misplace one valley against another by 0.1 eV. The assured values, the least that such an error leaves, are 0.54 mₑ for the density-of-states mass and 1.0 for the complexity factor, with no valley beyond 0.2 eV moved towards the edge. Within such an error, in any valley, the conductivity mass is about 0.56 to 1.03 mₑ as the harmonic mean, 0.27 to 0.82 in the lightest direction and 0.98 to 2.12 in the heaviest.", "The density-of-states mass is that of one band with both spins which would hold as many carriers. The masses are averaged over any magnetic domains, with the moments held in their order, which a real crystal may have lost at 300 K. Among opposed moments, carriers in the magnetic shell's own bands disturb the spins as they move, which these bands leave out. That can make them several times heavier, above all with spin ½.", "The remaining notes are on the crystal's structure and ground state.", "Another structure of this formula, one built by analogy in space group P-1, lies 8 meV per atom below the crystal.", "Its opposed V moments are equal, as in an antiferromagnet, and it counts as ferrimagnetic only because no symmetry relates their sites.", "The ground state's bands, in r²SCAN, touch or overlap only slightly, and that functional can close a real gap."], "on_the_method": {"known_error": "We have no test on magnets or on so narrow a gap, and in our tests on 15 crystals without moments and with gaps over 1 eV, HSE06's electron masses were typically 10% from the measured ones, while holes' are less sure."}}, "run_times": {"this_property": ["HSE06 single point with band energies (10 atoms, 80 k-points, bands at 5 k-points, spin-polarised): 80 s on 16 vCPUs (AMD EPYC).", "PBEsol+U single point, 6 runs (10 atoms, 12 k-points, spin-polarised): 8 to 15 s each on 4 vCPUs (AMD EPYC), summing to 61 s.", "PBEsol+U search for the lowest filling of the orbitals (10 atoms, 12 k-points, spin-polarised, light settings): 2.3 min on 4 vCPUs (AMD EPYC).", "HSE06 single point with band energies, 247 runs (10 atoms, 80 k-points, spin-polarised): from 9.3 min to 28 min (both of those: bands at 8 k-points) on 16 vCPUs, summing to 60 h.", "Together these used 968 vCPU-hours."]}}